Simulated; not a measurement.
{"material": "amorphous SiO₂/largely crystalline HfO₂ with an oxide layer of 75% Ti and 25% Pr", "family": "dipole layers between amorphous silica and largely crystalline hafnia", "design": {"dopant": "Ti", "codopant": "Pr", "share": 25}, "added_cations_1e14_per_cm2": {"Pr": 1.81, "Ti": 5.44}, "method": "Learned potentials made this structure. NEP89 quenched the two films, and PET-MAD relaxed them, and then, with every mass set to 25 u, melted the middle of the stack at 5000 K, held it at 3200 K for 4.5 ps, cooled it to 1400 K in 9 ps and then to 100 K, and relaxed it. r²SCAN in our DFT code at 500 eV (PAW, Γ point, dipole correction) then relaxed it for up to 12 steps, towards 0.12 eV/Å. Atoms tagged 0 stayed where the potentials put them, and those tagged 2 moved as one body. The undoped stacks' and crystalline oxides' values were calculated beforehand in our DFT code, with the same PAW files. A threshold shift is the vacuum step of a blank, which is the same stack with a layer of HfO₂, less this stack's. The learned potential is poor for open 4f shells, so it melted La in place of Pr, and only the DFT relaxation tells the two apart. There Pr is trivalent, with its 4f electrons held in the core, so their levels are left out of the gap.", "check_against_measurements": "This method missed its check: for six elements, differences between mean shifts were 0.32 V off, where 0.25 was allowed and predicting no change gives 0.44. That supports a large change's direction, and not its size. The other quantities are unchecked. No measured shift was compared for Pr. Measured with Ti alone, in other stacks: about +0.25 V for 1 nm of its oxide (Maeng et al., Applied Physics Letters 96, 082905, 2010).", "limits": "There is no silicon channel, gate metal or fixed charge, and the layer was put at the interface by hand. The potentials have no explicit long-range electrostatics. PET-MAD's energies favour large dipoles more than r²SCAN's do, so it probably exaggerates differences between layers. The slab's free faces can set its gap. The melt's height is fixed by an assumed volume for each oxide, which the added thickness mostly repeats.", "note": "This is one small glass. Its step scatters from glass to glass by 0.6 to 1.2 V, depending on the layer, so only the mean of many is a prediction. A state's shares are as our DFT code divides it among the atoms, and another division would give other shares.", "caution": "Some of these results are doubtful; see the notes after them.", "zero_of_the_shifts": "The blank only adds HfO₂ to HfO₂, which should shift nothing, yet its vacuum step lies 0.26 ± 0.05 V from that of the stack with no layer, for an unknown cause. So the zero of these shifts is unsure by about that much, and those from the blank were mostly more negative than the measured ones. This layer's mean shift is negative from the blank and positive from the stack with no layer, so the calculation doesn't show which way it moves a threshold.", "threshold_shift_of_all_cells_V": {"mean": -0.144, "standard_error": 0.068, "cells": 127, "mean_from_the_stack_with_no_layer": 0.122}, "r2SCAN": {"vacuum_step_hafnia_less_silica_eV": -1.895, "slab_gap_eV": 2.912, "highest_filled_state_shares": {"Si": 0.01, "O": 0.95, "Hf": 0.02, "Ti": 0.02, "Pr": 0.0}, "lowest_empty_state_shares": {"Si": 0.0, "O": 0.19, "Hf": 0.02, "Ti": 0.78, "Pr": 0.0}, "threshold_shift_V": 0.294, "largest_force_left_eV_per_angstrom": 0.069, "dopants": {"Pr": {"effective_coordination_number": 5.7, "oxygen_bond_angstrom": 2.417, "share_of_its_oxygens_on_Si": 0.1, "share_of_its_oxygens_on_Hf": 0.7}, "Ti": {"effective_coordination_number": 4.51, "oxygen_bond_angstrom": 1.898, "share_of_its_oxygens_on_Si": 0.21, "share_of_its_oxygens_on_Hf": 0.75}}, "Si_O_Si_bridges": 42, "oxygens_on_one_Si": 12, "O_O_bonds": 0}, "structure_from_the_learned_potentials": {"cell_angstrom": [10.5, 10.5, 29.0], "elements": "Si Si Si Si O Si O O O O O O O O Si O Si O O O O Si Si O Si O Si Si O Si O Si O O Si O O Si Si O Si O O O Si O Si O O O O O O O O Si O O O Si O O O O O O Si O O O Si O O O O Hf Hf Hf O O Hf O Hf O Hf O O Hf O O Hf Hf O O Hf Hf O O Hf Hf O O O O Hf O O Hf O Hf O O Hf O O O O O O O Hf O O O O Hf Hf O O O O O Hf Hf O O O O O O O O Hf Hf O O O O Ti O Pr O O O Ti Ti O O Ti O Ti Pr Ti O O O O", "tags": "10110101010010101001100110010000001010010001110011011111001011010101111012222222211112211112212111111122111221212121221211121121221112221212222211111111111111111111111", "positions_angstrom": [[5.199, 9.111, 11.89], [0.029, 0.477, 6.26], [5.433, 3.099, 12.138], [2.078, 2.287, 9.941], [0.359, 4.674, 5.621], [10.046, 3.601, 10.778], [9.82, 3.483, 7.643], [2.198, 8.615, 17.2], [0.684, 6.24, 7.83], [5.738, 5.796, 14.712], [0.181, 1.954, 5.608], [3.672, 9.9, 7.912], [9.003, 8.852, 12.604], [10.15, 7.222, 5.632], [4.482, 3.869, 9.556], [7.643, 7.976, 5.71], [10.353, 6.094, 9.222], [6.54, 6.491, 7.508], [8.519, 3.264, 5.34], [4.465, 9.752, 10.568], [3.453, 2.845, 15.679], [5.299, 6.483, 8.52], [2.772, 0.63, 7.31], [1.738, 5.084, 15.682], [8.27, 9.966, 11.643], [7.267, 3.893, 7.562], [9.726, 9.904, 8.781], [2.474, 9.489, 13.201], [4.418, 3.445, 8.011], [9.18, 8.419, 6.136], [9.658, 9.838, 5.46], [4.358, 3.107, 6.441], [4.987, 6.878, 5.429], [2.139, 1.494, 8.539], [9.094, 6.779, 16.708], [1.559, 10.446, 6.468], [4.121, 9.485, 13.08], [0.732, 6.16, 6.2], [6.57, 6.749, 5.919], [5.233, 7.995, 9.032], [3.713, 6.039, 6.092], [9.44, 8.628, 7.755], [3.912, 6.239, 7.696], [5.35, 2.871, 10.526], [3.978, 8.99, 9.234], [1.694, 8.985, 11.847], [8.556, 4.02, 8.517], [9.779, 0.637, 7.704], [4.504, 1.976, 12.978], [10.011, 7.265, 15.456], [2.232, 6.563, 5.699], [0.54, 2.392, 10.397], [5.24, 5.319, 9.645], [8.767, 0.887, 12.261], [8.632, 3.304, 9.962], [1.284, 8.558, 10.338], [7.074, 5.351, 5.269], [8.817, 5.601, 8.84], [0.321, 4.9, 10.208], [9.993, 3.36, 6.031], [0.147, 7.404, 10.147], [2.766, 1.439, 11.133], [3.708, 4.437, 5.744], [0.664, 9.819, 9.52], [3.584, 1.677, 6.352], [8.024, 5.577, 16.45], [7.146, 3.866, 5.937], [3.209, 6.515, 13.873], [2.643, 8.129, 9.573], [8.638, 9.926, 10.026], [2.869, 1.811, 12.692], [5.812, 2.971, 5.707], [2.867, 0.057, 18.754], [0.649, 6.64, 23.678], [7.652, 6.639, 23.671], [4.152, 0.02, 22.2], [5.901, 2.685, 23.301], [7.652, 0.022, 22.202], [5.902, 4.156, 21.908], [9.404, 6.684, 21.715], [9.401, 2.685, 23.308], [7.733, 2.816, 19.706], [2.341, 7.154, 15.589], [9.399, 3.404, 17.804], [7.5, 9.447, 18.523], [5.903, 6.683, 21.715], [9.402, 4.156, 21.917], [5.995, 1.738, 19.525], [0.524, 5.616, 20.159], [4.144, 5.537, 20.062], [6.268, 7.057, 16.156], [7.652, 5.27, 22.198], [7.648, 3.833, 23.728], [3.92, 7.99, 19.472], [0.652, 5.272, 22.204], [9.46, 1.369, 16.283], [4.122, 2.464, 19.662], [7.409, 5.367, 19.915], [1.029, 9.615, 18.478], [2.205, 1.804, 19.563], [8.181, 0.79, 17.777], [6.656, 9.85, 11.916], [2.398, 1.436, 21.718], [2.4, 9.408, 21.917], [8.686, 2.429, 13.396], [0.27, 0.919, 17.802], [2.169, 3.179, 13.206], [0.65, 0.023, 22.204], [5.903, 1.433, 21.718], [5.871, 6.833, 19.576], [2.398, 6.687, 21.72], [9.378, 10.218, 15.196], [4.152, 5.271, 22.199], [7.214, 8.22, 14.691], [4.153, 6.637, 23.674], [4.21, 7.427, 16.295], [9.401, 9.407, 21.912], [4.152, 3.83, 23.726], [2.197, 5.868, 18.191], [5.902, 9.405, 21.911], [9.377, 1.591, 19.498], [7.767, 0.259, 20.152], [7.84, 2.097, 15.238], [0.651, 1.39, 23.679], [9.706, 3.735, 12.336], [7.531, 4.281, 18.207], [2.401, 2.684, 23.304], [4.581, 10.262, 16.302], [7.65, 9.081, 23.728], [0.648, 9.082, 23.729], [1.026, 8.028, 19.847], [6.037, 2.946, 17.708], [0.556, 4.448, 18.534], [2.4, 7.935, 23.305], [4.152, 9.08, 23.728], [0.652, 3.833, 23.731], [5.858, 8.258, 17.943], [7.652, 1.39, 23.677], [1.862, 8.693, 14.441], [4.151, 1.388, 23.673], [2.402, 4.157, 21.915], [9.401, 1.436, 21.721], [5.902, 7.933, 23.301], [9.4, 7.934, 23.301], [2.903, 3.705, 9.95], [0.432, 2.928, 19.922], [6.846, 2.923, 12.868], [8.09, 8.024, 17.014], [8.924, 8.634, 14.446], [9.85, 6.315, 18.096], [3.951, 4.317, 17.623], [2.025, 3.167, 18.032], [5.918, 5.691, 17.849], [5.582, 10.491, 18.764], [1.811, 3.412, 14.988], [4.116, 9.266, 17.662], [5.367, 7.508, 12.053], [2.218, 0.584, 13.514], [9.73, 7.361, 19.796], [0.09, 2.558, 15.036], [4.798, 6.151, 13.212], [5.461, 1.627, 15.39], [2.602, 6.795, 19.737], [4.775, 4.54, 12.369], [7.677, 7.899, 19.864], [0.638, 0.345, 20.158], [9.591, 8.978, 18.781]]}, "structure_after_r2SCAN": {"cell_angstrom": [10.5, 10.5, 29.0], "elements": "Si Si Si Si O Si O O O O O O O O Si O Si O O O O Si Si O Si O Si Si O Si O Si O O Si O O Si Si O Si O O O Si O Si O O O O O O O O Si O O O Si O O O O O O Si O O O Si O O O O Hf Hf Hf O O Hf O Hf O Hf O O Hf O O Hf Hf O O Hf Hf O O Hf Hf O O O O Hf O O Hf O Hf O O Hf O O O O O O O Hf O O O O Hf Hf O O O O O Hf Hf O O O O O O O O Hf Hf O O O O Ti O Pr O O O Ti Ti O O Ti O Ti Pr Ti O O O O", "tags": "10110101010010101001100110010000001010010001110011011111001011010101111012222222211112211112212111111122111221212121221211121121221112221212222211111111111111111111111", "positions_angstrom": [[5.156, 9.051, 11.845], [0.029, 0.477, 6.26], [5.394, 3.051, 12.043], [2.076, 2.279, 9.935], [0.359, 4.674, 5.621], [10.056, 3.594, 10.763], [9.82, 3.483, 7.643], [2.039, 8.353, 17.041], [0.684, 6.24, 7.83], [5.595, 5.652, 14.468], [0.181, 1.954, 5.608], [3.672, 9.9, 7.912], [8.963, 8.78, 12.461], [10.15, 7.222, 5.632], [4.478, 3.861, 9.546], [7.643, 7.976, 5.71], [10.351, 6.085, 9.213], [6.54, 6.491, 7.508], [8.519, 3.264, 5.34], [4.41, 9.74, 10.563], [3.393, 2.732, 15.561], [5.299, 6.483, 8.52], [2.772, 0.63, 7.31], [1.563, 4.906, 15.516], [8.216, 9.94, 11.58], [7.267, 3.893, 7.562], [9.726, 9.904, 8.781], [2.46, 9.417, 13.177], [4.418, 3.445, 8.011], [9.18, 8.419, 6.136], [9.658, 9.838, 5.46], [4.358, 3.107, 6.441], [4.987, 6.878, 5.429], [2.139, 1.494, 8.539], [8.938, 6.535, 16.462], [1.559, 10.446, 6.468], [4.112, 9.383, 13.079], [0.732, 6.16, 6.2], [6.57, 6.749, 5.919], [5.225, 7.998, 9.027], [3.713, 6.039, 6.092], [9.44, 8.628, 7.755], [3.912, 6.239, 7.696], [5.359, 2.797, 10.439], [3.956, 8.975, 9.218], [1.697, 8.95, 11.815], [8.556, 4.02, 8.517], [9.779, 0.637, 7.704], [4.505, 1.912, 12.918], [9.872, 7.034, 15.232], [2.232, 6.563, 5.699], [0.544, 2.376, 10.406], [5.245, 5.309, 9.638], [8.695, 0.857, 12.226], [8.639, 3.298, 9.956], [1.276, 8.533, 10.313], [7.074, 5.351, 5.269], [8.817, 5.601, 8.84], [0.331, 4.885, 10.183], [9.993, 3.36, 6.031], [0.132, 7.391, 10.142], [2.766, 1.384, 11.092], [3.708, 4.437, 5.744], [0.651, 9.813, 9.533], [3.584, 1.677, 6.352], [7.878, 5.33, 16.194], [7.146, 3.866, 5.937], [3.049, 6.406, 13.665], [2.626, 8.102, 9.535], [8.594, 9.937, 9.977], [2.862, 1.739, 12.646], [5.812, 2.971, 5.707], [2.695, -0.179, 18.548], [0.468, 6.417, 23.432], [7.471, 6.416, 23.425], [3.97, -0.202, 21.954], [5.72, 2.462, 23.055], [7.47, -0.2, 21.956], [5.72, 3.933, 21.662], [9.222, 6.461, 21.469], [9.219, 2.462, 23.062], [7.562, 2.603, 19.47], [2.212, 6.97, 15.402], [9.235, 3.182, 17.571], [7.354, 9.221, 18.3], [5.721, 6.46, 21.469], [9.221, 3.933, 21.671], [5.837, 1.507, 19.298], [0.311, 5.403, 19.915], [3.984, 5.314, 19.826], [6.114, 6.867, 15.929], [7.471, 5.048, 21.952], [7.466, 3.61, 23.482], [3.792, 7.77, 19.261], [0.47, 5.05, 21.958], [9.33, 1.154, 16.085], [3.938, 2.253, 19.365], [7.251, 5.148, 19.67], [0.851, 9.386, 18.252], [1.999, 1.571, 19.292], [8.037, 0.56, 17.567], [6.609, 9.797, 11.886], [2.217, 1.213, 21.472], [2.219, 9.186, 21.671], [8.621, 2.434, 13.308], [0.147, 0.725, 17.607], [2.117, 3.086, 13.14], [0.468, -0.2, 21.958], [5.722, 1.21, 21.472], [5.714, 6.622, 19.336], [2.216, 6.464, 21.474], [9.272, 9.952, 15.106], [3.97, 5.048, 21.953], [7.091, 8.037, 14.481], [3.972, 6.415, 23.428], [4.074, 7.27, 16.098], [9.219, 9.184, 21.666], [3.971, 3.607, 23.48], [2.048, 5.64, 17.99], [5.721, 9.182, 21.665], [9.207, 1.389, 19.279], [7.599, 0.046, 19.917], [7.717, 1.907, 15.083], [0.469, 1.167, 23.433], [9.713, 3.733, 12.32], [7.372, 4.064, 17.963], [2.22, 2.462, 23.058], [4.435, 10.079, 16.132], [7.468, 8.858, 23.482], [0.467, 8.86, 23.483], [0.86, 7.806, 19.626], [5.889, 2.712, 17.472], [0.38, 4.229, 18.284], [2.219, 7.712, 23.059], [3.971, 8.857, 23.482], [0.47, 3.61, 23.485], [5.716, 8.05, 17.723], [7.47, 1.167, 23.432], [1.794, 8.614, 14.382], [3.969, 1.165, 23.427], [2.22, 3.934, 21.669], [9.219, 1.213, 21.475], [5.72, 7.71, 23.055], [9.219, 7.711, 23.055], [2.901, 3.692, 9.951], [0.267, 2.724, 19.694], [6.815, 3.002, 12.756], [7.935, 7.767, 16.805], [8.812, 8.423, 14.263], [9.691, 6.079, 17.852], [3.817, 4.031, 17.573], [1.807, 2.926, 17.751], [5.764, 5.478, 17.603], [5.418, 10.254, 18.591], [1.7, 3.23, 14.91], [3.967, 9.05, 17.458], [5.284, 7.441, 11.905], [2.245, 0.518, 13.5], [9.562, 7.111, 19.562], [-0.055, 2.378, 14.862], [4.645, 6.06, 13.001], [5.344, 1.472, 15.249], [2.44, 6.607, 19.498], [4.6, 4.435, 12.191], [7.51, 7.679, 19.646], [0.454, 0.119, 19.924], [9.43, 8.733, 18.549]]}, "notes_on_the_results": {"known_limit": "Where our DFT code holds a lanthanide's 4f shell in the core, it uses pslibrary's PAW files with an added f projector. That projector was set by agreement with VASP, so a repeat in VASP isn't wholly independent. "}, "run_times": ["melt and quench of 2 cells with the learned potential PET-MAD, 64 runs (167 atoms): 2,218 to 6,392 s each on 4 vCPUs (AMD EPYC, Intel Xeon).", "r²SCAN relaxation in our DFT code, 128 runs (167 atoms): 130 to 1,013 s each on 16 vCPUs (AMD EPYC, Intel Xeon).", "HSE06 single point in our DFT code, 4 runs (167 atoms): 500 to 757 s each on 16 vCPUs (AMD EPYC)."]}